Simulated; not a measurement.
{"formula": "Cr2VTe4", "space_group": "C2/m", "property": "band gap", "method": {"name": "HSE06, without phonons or spin–orbit coupling", "program": "dft", "known_error": "In our tests HSE06 left no gap in two magnets that are measured to have one of about 1 eV or more."}, "notes": ["The calculation keeps the crystal's symmetry, so it could miss a gap that needs orbitals or charges to order, or atoms to pair.", "The remaining notes are on the crystal's structure and ground state.", "r²SCAN can give a metal moments that are too large, or that the real one lacks, and can choose the wrong order."], "structure": {"cell": {"a": 14.278, "b": 4.003, "c": 6.978, "beta": 118.42}, "sites": [["Cr", "4i", 0.2601, 0, 0.2751], ["V", "2a", 0, 0, 0], ["Te", "4i", 0.1244, 0, 0.4524], ["Te", "4i", 0.3679, 0, 0.0285]], "relaxed_in": "r²SCAN", "starting_structure": "a calculated one from the Materials Project"}, "values": {"band_gap_eV": 0.0}, "ground_state": {"method": "r²SCAN", "program": "dft", "energy_above_hull_meV_per_atom": 0, "band_gap_eV": 0.0, "band_gap_with_spin_orbit_eV": 0.0, "magnetic_order": "ferromagnetic"}, "notes_on_the_results": {"notes": ["It isn't counted as a half-metal in HSE06: the minority spin has a gap of 1.10 eV, but the Fermi level lies at or beyond its lower edge.", "The remaining notes are on the crystal's structure and ground state.", "An estimate puts this formula's other structure higher. It rests on a stored DFT result in the DFT code's r²SCAN+rVV10, shifted by a fit to the scale of the DFT code's r²SCAN. Only the shift depends on a structure that a learned potential relaxed."]}, "run_times": {"this_property": ["HSE06 single point with band energies, 2 runs (7 atoms, 108 k-points, bands at 7 k-points, spin-polarised): 5.9 to 6.2 min each on 16 vCPUs (Intel Xeon).", "PBEsol+U single point, 6 runs (7 atoms, 16 k-points, spin-polarised): 5 to 38 s each on 4 vCPUs (AMD EPYC), summing to 1.7 min.", "PBEsol+U search for the lowest filling of the orbitals (7 atoms, 16 k-points, spin-polarised, light settings): 5 s on 4 vCPUs (AMD EPYC).", "Together these used 3.3 vCPU-hours."]}}